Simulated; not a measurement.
{"formula": "WMoSi4", "space_group": "C2/m", "property": "optical response and colour of a metal", "method": {"name": "r²SCAN", "program": "dft", "known_error": "In our tests on 21 metals, its reflectance near 633 nm missed the measured one by 4 percentage points in the median, but by 19 to 28 in copper, TiN and AuAl₂, and in an earlier test by 38 in VN."}, "notes": ["The spectrum is that of independent particles, without local fields or spin–orbit coupling. The free electrons' damping isn't calculated, but taken as 0.1 eV. The transitions between bands are smeared by 0.1 eV, and their lifetimes, which would smooth peaks and dips, are left out.", "A reflectance is a flat surface's at normal incidence, and the colour is that of its mirror reflection in daylight. They and ε are means over polarisations. The film is free-standing and has that mean ε, and the sunlight is AM1.5G. The sphere is far smaller than the wavelength, and a value for a range is a mean over photon energy.", "The lowest plasmon is taken as the first energy at which ε₁ rises through zero with an ε₂ under 2, or under 5 if that zero is sharp. The strongest peak of energy loss can lie far higher. Over 8 eV ε₁ often grazes zero, so the plasmon can be many eV wide, and another zero could have counted. Its energy hasn't been tested against measurement."], "values": {"unscreened_plasma_energy_of_free_electrons_eV": 2.54, "least_unscreened_plasma_energy_over_polarisations_eV": 2.39, "polarisation_of_plasmon_and_onset": "in the direction in which the crystal conducts best", "lowest_plasmon_eV": 22.07, "interband_onset_eV": 0.88, "reflectance_percent": {"450 nm": 52, "550 nm": 46, "633 nm": 44, "650 nm": 44}, "permittivity_at_633_nm": {"ε1": 23, "ε2": 7.2}, "interband_ε2": {"0.5 eV": 1.9, "0.75 eV": 2.3, "1 eV": 2.8, "1.25 eV": 3.9, "1.5 eV": 7.0, "2 eV": 7.2, "3 eV": 25, "5 eV": 25}, "colour_CIELAB": {"L*": 74, "a*": 0, "b*": -6, "C*": 6}, "sunlight_absorbed_by_an_opaque_piece_percent": 56, "daylight_through_a_10_nm_film_percent": 26, "width_of_hyperbolic_range_eV": 0.0, "absorption_of_a_small_sphere_in_water_um2_per_um3": {"400 to 700 nm": 3.1, "700 to 1350 nm": 1.3}, "mean_interband_ε2_from_800_to_2500_nm": 3.5}, "structure": {"cell": {"a": 8.445, "b": 3.206, "c": 6.413, "beta": 112.31}, "sites": [["W", "2a", 0, 0, 0], ["Mo", "2c", 0, 0, 0.5], ["Si", "4i", 0.3349, 0, 0.1678], ["Si", "4i", 0.3351, 0, 0.6672]], "relaxed_in": "r²SCAN", "starting_structure": "a calculated one from the Alexandria database"}, "ground_state": {"method": "r²SCAN", "program": "dft", "energy_above_hull_meV_per_atom": 1, "magnetic_order": "none"}, "notes_on_the_results": {"notes": ["The free electrons' plasma energy is 2.54 eV (2.8 perpendicular to the bc plane, 2.4 along b and 2.4 along c). The plasmon is given for light polarised in the direction in which the crystal conducts best. That polarisation's ε₁ first rises through zero at 0.54 eV, but with an ε₂ of 5.2 that is too damped to count as a plasmon. The lowest zero that is sharp, or has little loss, is the plasmon at 22.07 eV.", "Up to 8 eV, the mean ε₂ of the transitions between bands has local peaks of 25 at 3.0 eV and 27 at 4.4 eV. For light polarised in the direction in which the crystal conducts best, the ε₂ of the transitions between bands first reaches 1 at 0.88 eV. A clear window, in which it stays under 1 just above the plasmon, is looked for only where the plasmon lies under 5 eV.", "At 633 nm, depending on the polarisation, the reflectance runs from 41 to 50%, a contrast of 9 points.", "Between 0.5 and 5 eV, a small sphere of it in water absorbs with its most prominent peak at 0.50 eV, where its cross-section for each volume is 7.2 μm² per μm³ and ε is −3.9 + 6.2i for the polarisation that absorbs most. By 5 eV that cross-section has risen further, to 20. The sphere's plasmon needs ε₁ near −3.5 and a small ε₂.", "From 3.53 eV to 3.83 eV, ε₁ is negative for one polarisation and positive for another, and that is the widest of several such stretches. But to count as hyperbolic it has to be larger in size than ε₂ in both, and no such range is 0.05 eV wide. Within that stretch it comes nearest at 3.68 eV, where ε is −2.1 + 25i perpendicular to the bc plane and 20 + 15i along c."]}, "run_times": {"this_property": ["r²SCAN single point with independent-particle optics (6 atoms, 800 k-points, 400-point k-mesh for the optics, 59 bands, k·p interpolation between the k-points): 52 s on 4 vCPUs (AMD EPYC)."]}}